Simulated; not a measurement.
{"material": "amorphous Ta₂O₅ on monolayer MoSe₂", "family": "amorphous insulators on monolayer channels", "design": {"channel": "MoSe2", "host": "Ta", "guest": null, "share": 0.5, "nitrogen": 0}, "what": "one periodic stack of amorphous Ta₂O₅ and monolayer MoSe₂, with two interfaces", "formula": "Mo12Ta34H8O89Se24", "method": "A stack is periodic, with one perfect trigonal prismatic sheet of 12 formula units between the two faces of a film of the insulator. The film was melted and quenched alone by the learned potential PET-MAD, with every mass set to 25 u, and four hydrogens on each face, which extra anions balance (two H₂O in an oxide). Restraints kept it within 21 Å, the anions apart, and each hydrogen on an anion near its face. That potential, with D3's dispersion, laid the sheet on the film and set the stack's height. Then r²SCAN+rVV10 relaxed its atoms for up to about eight steps at Γ, and r²SCAN at one other k-point lined up the sheet and the film's middle by the potentials at their atoms. The insulator's edges are medians over 6 cells of the glass alone, which PET-MAD quenched and r²SCAN relaxed. They are from PBE0 with 1/ε∞ of exact exchange, in one snapshot of PET-MAD's zero-point and 300 K vibrations. The sheet is cut from the 2H crystal, as r²SCAN+rVV10 relaxes that. Its edges are the free sheet's in HSE06, each moved as spin–orbit coupling moves r²SCAN's. The code is our DFT code, but for the crystal, the spin–orbit shifts and the glass's ε∞, which are VASP's.", "check_against_measurements": {"summary": "This method failed its check, against 20 barriers for holes by photoemission on MoS₂ and WS₂ of one or more layers. A change of insulator was 1.31 eV off (root mean square), where 0.5 was allowed and predicting no change gives 1.28. The values were 1.0 eV off, and the worst, one each of TiO₂ and ZnO, 2.5 eV. Three changes of channel on silica were 0.95 eV off, against 0.57. Six conduction edges by internal photoemission were from 0.4 eV too low to 1.4 eV too high. These figures are from before hydrogen was tethered to the anions in the melt. The channel's gap, which the barrier for electrons subtracts, is unchecked, as are the density, the permittivity and the bonds.", "properties": {}}, "caveats": ["The barriers rest on the dipoles of the film's faces, which the potential and the assumed amount of hydrogen set, and the standard errors leave that out. The potential feels no long-range field, and nothing keeps a film unpolarised. So a stack's barriers are for the film's middle, between faces whose own can differ by 2 eV. An insulator that is grown on a sheet may meet it quite differently, and its screening of the sheet's gap isn't included.", "A stack has a gap if r²SCAN gives it over 0.3 eV at its one k-point. The others are averaged in, and the mean is unsound if they are the majority.", "By our own rule, a cell is partly crystallised if its cations' strongest Bragg peak is over half a perfect crystal's. Glassy ones have 0.15 to 0.4 of it, and some lie between.", "The hybrid's gaps of these glasses can miss those of real films by about 2 eV either way. Silica's is 9.9 eV against a measured 8.9 (Afanas'ev and Stesmans, 2000).", "The quick quench leaves defects in some films, such as molecules of water, or silicon with under four anions."], "this_stack": {"electron_barrier_ev": 0.736, "hole_barrier_ev": 3.144, "r2scan_gap_at_one_k_point_ev": 1.938}, "mean_of_all_stacks": {"electron_barrier_ev": 0.66, "hole_barrier_ev": 3.221, "percent_with_a_gap": 100.0}, "partly_crystallised": false, "strongest_bragg_peak_of_the_cations": 0.253, "closest_pair_across_without_hydrogen": {"atoms": "Se–O", "angstrom": 2.94}, "hydrogens_on_no_anion": 0, "oxygens_with_two_or_more_hydrogens": 1, "quench_ps": 13.8, "structure_from_learned_potential": {"lattice_angstrom": [[11.46, 0.0, 0.0], [-5.73, 9.924, 0.0], [0.0, 0.0, 27.413]], "sites_fractional": [["Mo", 0.1878, 0.6691, 0.0587], ["Se", 0.8553, 0.3363, 0.998], ["Se", 0.8531, 0.335, 0.1191], ["Mo", 0.3543, 0.0023, 0.0585], ["Se", 0.0195, 0.6681, 0.9991], ["Se", 0.0209, 0.6688, 0.1189], ["Mo", 0.1879, 0.169, 0.0595], ["Se", 0.8532, 0.8359, 0.9985], ["Se", 0.8539, 0.8359, 0.1194], ["Mo", 0.354, 0.5024, 0.0592], ["Se", 0.022, 0.1695, 0.9997], ["Se", 0.0201, 0.169, 0.1195], ["Mo", 0.5203, 0.8349, 0.0596], ["Se", 0.1878, 0.5027, 0.9984], ["Se", 0.1872, 0.5029, 0.1195], ["Mo", 0.5209, 0.3363, 0.0582], ["Se", 0.187, 0.0027, 0.9987], ["Se", 0.1878, 0.0017, 0.1194], ["Mo", 0.6868, 0.6692, 0.059], ["Se", 0.3527, 0.3356, 0.9986], ["Se", 0.3549, 0.3354, 0.1194], ["Mo", 0.8531, 0.0019, 0.0591], ["Se", 0.52, 0.6686, 0.999], ["Se", 0.5205, 0.6685, 0.1197], ["Mo", 0.6883, 0.1688, 0.058], ["Se", 0.3551, 0.8352, 0.9988], ["Se", 0.3534, 0.8366, 0.1195], ["Mo", 0.8535, 0.502, 0.0588], ["Se", 0.5207, 0.1689, 0.9977], ["Se", 0.5233, 0.1703, 0.1172], ["Mo", 0.0203, 0.8356, 0.0589], ["Se", 0.6877, 0.5035, 0.9981], ["Se", 0.687, 0.502, 0.1191], ["Mo", 0.0212, 0.3364, 0.0591], ["Se", 0.6854, 0.9997, 0.9988], ["Se", 0.6873, 0.0035, 0.1193], ["O", 0.7394, 0.7628, 0.3496], ["O", 0.9625, 0.0504, 0.7135], ["O", 0.608, 0.4454, 0.7306], ["O", 0.7553, 0.5954, 0.4352], ["O", 0.3526, 0.8075, 0.3956], ["O", 0.436, 0.7068, 0.3227], ["O", 0.4125, 0.2623, 0.5685], ["O", 0.878, 0.6458, 0.5303], ["O", 0.4511, 0.547, 0.3901], ["O", 0.2825, 0.2115, 0.7138], ["O", 0.1357, 0.6158, 0.6919], ["O", 0.9126, 0.8636, 0.5857], ["Ta", 0.844, 0.9418, 0.3188], ["O", 0.0152, 0.3502, 0.538], ["O", 0.1789, 0.7975, 0.9082], ["O", 0.0695, 0.2162, 0.4577], ["Ta", 0.2293, 0.5478, 0.732], ["O", 0.1625, 0.5323, 0.3452], ["O", 0.7929, 0.167, 0.46], ["O", 0.4253, 0.1184, 0.2127], ["O", 0.5793, 0.5886, 0.8013], ["Ta", 0.6726, 0.3576, 0.3411], ["Ta", 0.4993, 0.8815, 0.3432], ["Ta", 0.104, 0.9783, 0.5804], ["O", 0.0719, 0.6607, 0.4046], ["O", 0.7375, 0.2299, 0.5946], ["O", 0.8687, 0.866, 0.2633], ["Ta", 0.9353, 0.6599, 0.4679], ["O", 0.3453, 0.4682, 0.278], ["O", 0.8094, 0.588, 0.824], ["Ta", 0.5196, 0.7054, 0.8202], ["O", 0.8596, 0.0858, 0.9021], ["O", 0.6324, 0.277, 0.5103], ["O", 0.353, 0.6257, 0.7852], ["Ta", 0.0082, 0.8027, 0.2808], ["O", 0.6418, 0.7759, 0.4352], ["O", 0.4435, 0.5806, 0.5908], ["Ta", 0.3625, 0.3933, 0.5927], ["Ta", 0.1417, 0.3718, 0.4921], ["O", 0.2952, 0.0305, 0.8397], ["Ta", 0.1093, 0.1985, 0.6823], ["O", 0.0807, 0.5092, 0.777], ["O", 0.893, 0.4644, 0.4613], ["O", 0.6986, 0.7209, 0.5437], ["O", 0.1152, 0.7026, 0.2885], ["Ta", 0.1441, 0.1449, 0.3404], ["O", 0.5404, 0.1918, 0.7435], ["O", 0.8775, 0.001, 0.3999], ["Ta", 0.3658, 0.0738, 0.272], ["O", 0.2842, 0.3821, 0.5248], ["O", 0.9835, 0.1302, 0.3124], ["O", 0.679, 0.9476, 0.3127], ["O", 0.6181, 0.8621, 0.7851], ["O", 0.7559, 0.1048, 0.742], ["O", 0.6896, 0.7937, 0.8693], ["Ta", 0.7428, 0.2953, 0.4599], ["O", 0.4279, 0.9593, 0.3029], ["Ta", 0.723, 0.2467, 0.7439], ["O", 0.1999, 0.3288, 0.6232], ["Ta", 0.7809, 0.9131, 0.5531], ["Ta", 0.7756, 0.9412, 0.7377], ["O", 0.6432, 0.9372, 0.5098], ["O", 0.2864, 0.176, 0.3005], ["Ta", 0.5205, 0.7236, 0.6409], ["O", 0.1839, 0.9381, 0.2588], ["O", 0.0291, 0.9419, 0.3322], ["O", 0.9031, 0.6509, 0.6375], ["O", 0.9995, 0.9059, 0.8798], ["O", 0.1711, 0.0955, 0.4043], ["Ta", 0.0384, 0.0222, 0.4538], ["O", 0.1226, 0.7358, 0.489], ["O", 0.6339, 0.8889, 0.5949], ["Ta", 0.0259, 0.5894, 0.3399], ["O", 0.6712, 0.4491, 0.5875], ["O", 0.3731, 0.794, 0.4999], ["O", 0.5159, 0.2094, 0.6482], ["Ta", 0.7362, 0.6016, 0.7653], ["Ta", 0.6452, 0.6372, 0.3961], ["O", 0.9651, 0.231, 0.6593], ["Ta", 0.4651, 0.2869, 0.6996], ["O", 0.1858, 0.8876, 0.5882], ["O", 0.806, 0.3507, 0.7987], ["Ta", 0.4833, 0.8906, 0.5542], ["O", 0.9931, 0.5217, 0.8748], ["O", 0.6529, 0.8631, 0.6871], ["O", 0.9259, 0.6986, 0.2235], ["O", 0.487, 0.0508, 0.5626], ["O", 0.8583, 0.4173, 0.3299], ["Ta", 0.2419, 0.7123, 0.4486], ["O", 0.2055, 0.5318, 0.4532], ["O", 0.1304, 0.0468, 0.5138], ["Ta", 0.7269, 0.9674, 0.4414], ["Ta", 0.955, 0.5422, 0.8095], ["O", 0.1353, 0.0862, 0.6359], ["O", 0.9155, 0.6732, 0.332], ["O", 0.8104, 0.3615, 0.6923], ["Ta", 0.3155, 0.5117, 0.3416], ["O", 0.1765, 0.37, 0.7213], ["O", 0.6417, 0.273, 0.4023], ["O", 0.214, 0.3277, 0.36], ["O", 0.9822, 0.8387, 0.446], ["O", 0.7923, 0.7779, 0.7461], ["O", 0.4538, 0.4008, 0.6523], ["O", 0.3994, 0.7819, 0.6084], ["O", 0.8673, 0.9696, 0.4902], ["O", 0.6259, 0.4858, 0.3489], ["O", 0.0811, 0.7402, 0.8115], ["O", 0.9763, 0.4543, 0.6189], ["O", 0.8808, 0.9993, 0.8053], ["Ta", 0.5693, 0.2476, 0.5811], ["O", 0.4278, 0.6943, 0.88], ["Ta", 0.9543, 0.5438, 0.672], ["O", 0.3899, 0.6326, 0.689], ["Ta", 0.7665, 0.6396, 0.5902], ["O", 0.8934, 0.585, 0.7387], ["Ta", 0.1399, 0.8707, 0.8597], ["Ta", 0.9133, 0.267, 0.5989], ["O", 0.5485, 0.2288, 0.3017], ["O", 0.664, 0.6729, 0.6375], ["O", 0.7099, 0.1635, 0.2225], ["O", 0.8922, 0.0947, 0.5757], ["Ta", 0.8564, 0.9418, 0.8668], ["O", 0.6082, 0.9851, 0.399], ["H", 0.7027, 0.109, 0.2503], ["H", 0.6212, 0.153, 0.2186], ["H", 0.4003, 0.5394, 0.2556], ["H", 0.8587, 0.7119, 0.2075], ["H", 0.4733, 0.7201, 0.911], ["H", 0.3905, 0.0647, 0.8403], ["H", 0.0599, 0.593, 0.8953], ["H", 0.8837, 0.1752, 0.8917]]}, "structure_after_r2scan": {"lattice_angstrom": [[11.46, 0.0, 0.0], [-5.73, 9.924, 0.0], [0.0, 0.0, 27.413]], "sites_fractional": [["Mo", 0.217, 0.7187, 0.0637], ["Se", 0.8842, 0.3854, 0.0033], ["Se", 0.8836, 0.385, 0.1249], ["Mo", 0.3838, 0.0521, 0.0637], ["Se", 0.0483, 0.7165, 0.0036], ["Se", 0.0509, 0.7189, 0.1244], ["Mo", 0.2165, 0.2181, 0.064], ["Se", 0.8827, 0.8865, 0.0031], ["Se", 0.8838, 0.8851, 0.1245], ["Mo", 0.3826, 0.5512, 0.0639], ["Se", 0.0499, 0.2188, 0.0039], ["Se", 0.0502, 0.2186, 0.1249], ["Mo", 0.5495, 0.8856, 0.0647], ["Se", 0.2162, 0.5515, 0.0031], ["Se", 0.2168, 0.5523, 0.1246], ["Mo", 0.5498, 0.3856, 0.0632], ["Se", 0.2167, 0.052, 0.003], ["Se", 0.2166, 0.051, 0.1244], ["Mo", 0.717, 0.7187, 0.0637], ["Se", 0.3822, 0.3848, 0.0029], ["Se", 0.3834, 0.3845, 0.1245], ["Mo", 0.8828, 0.0522, 0.0643], ["Se", 0.5496, 0.7191, 0.0038], ["Se", 0.55, 0.7178, 0.1246], ["Mo", 0.7177, 0.2193, 0.0638], ["Se", 0.384, 0.8852, 0.0032], ["Se", 0.3827, 0.8859, 0.1249], ["Mo", 0.8831, 0.5513, 0.0642], ["Se", 0.5509, 0.2186, 0.0029], ["Se", 0.5515, 0.2204, 0.1233], ["Mo", 0.0497, 0.8849, 0.0635], ["Se", 0.7175, 0.5523, 0.0029], ["Se", 0.7154, 0.5508, 0.1241], ["Mo", 0.0503, 0.3854, 0.0642], ["Se", 0.7155, 0.0514, 0.004], ["Se", 0.7164, 0.0529, 0.1252], ["O", 0.7241, 0.7452, 0.3448], ["O", 0.9599, 0.0381, 0.7126], ["O", 0.6062, 0.4334, 0.7263], ["O", 0.7456, 0.5814, 0.434], ["O", 0.3415, 0.7974, 0.3963], ["O", 0.4243, 0.6952, 0.3232], ["O", 0.4069, 0.2489, 0.566], ["O", 0.8707, 0.6296, 0.5276], ["O", 0.4449, 0.5232, 0.3849], ["O", 0.278, 0.1957, 0.7106], ["O", 0.135, 0.6036, 0.69], ["O", 0.9088, 0.8495, 0.5827], ["Ta", 0.8235, 0.9238, 0.3141], ["O", 0.0074, 0.3342, 0.5356], ["O", 0.1831, 0.785, 0.9043], ["O", 0.0618, 0.2001, 0.4546], ["Ta", 0.2253, 0.5325, 0.7312], ["O", 0.1576, 0.5253, 0.3443], ["O", 0.7821, 0.149, 0.4571], ["O", 0.4304, 0.1028, 0.2183], ["O", 0.5765, 0.5736, 0.798], ["Ta", 0.653, 0.3263, 0.3352], ["Ta", 0.4832, 0.8697, 0.3427], ["Ta", 0.0991, 0.9675, 0.5763], ["O", 0.0628, 0.6434, 0.4047], ["O", 0.733, 0.2182, 0.5914], ["O", 0.8484, 0.8489, 0.2588], ["Ta", 0.927, 0.6429, 0.4648], ["O", 0.3325, 0.458, 0.2742], ["O", 0.8053, 0.5746, 0.8202], ["Ta", 0.5185, 0.6898, 0.8191], ["O", 0.8753, 0.0619, 0.9067], ["O", 0.6211, 0.2592, 0.5068], ["O", 0.3499, 0.6093, 0.7835], ["Ta", 0.9883, 0.7828, 0.279], ["O", 0.6307, 0.7568, 0.4308], ["O", 0.4401, 0.5683, 0.5887], ["Ta", 0.357, 0.3813, 0.5906], ["Ta", 0.1336, 0.355, 0.4896], ["O", 0.2985, 0.0207, 0.835], ["Ta", 0.1051, 0.1852, 0.6803], ["O", 0.0749, 0.4934, 0.7746], ["O", 0.883, 0.4476, 0.4595], ["O", 0.6946, 0.7058, 0.5415], ["O", 0.0879, 0.6736, 0.2831], ["Ta", 0.1191, 0.1323, 0.3351], ["O", 0.5388, 0.1807, 0.7404], ["O", 0.8643, 0.984, 0.3968], ["Ta", 0.3406, 0.056, 0.2725], ["O", 0.2743, 0.3655, 0.5236], ["O", 0.9559, 0.1157, 0.3097], ["O", 0.6602, 0.9339, 0.3104], ["O", 0.6123, 0.8456, 0.7828], ["O", 0.7512, 0.0912, 0.7392], ["O", 0.6881, 0.7786, 0.8661], ["Ta", 0.733, 0.2781, 0.4564], ["O", 0.4033, 0.9449, 0.3055], ["Ta", 0.7211, 0.2354, 0.7415], ["O", 0.1975, 0.322, 0.6229], ["Ta", 0.7758, 0.8981, 0.5505], ["Ta", 0.772, 0.9299, 0.737], ["O", 0.6344, 0.9177, 0.5076], ["O", 0.2392, 0.1534, 0.2877], ["Ta", 0.5173, 0.7101, 0.6399], ["O", 0.1627, 0.9124, 0.2552], ["O", 0.0075, 0.9281, 0.327], ["O", 0.9014, 0.6377, 0.6349], ["O", 0.9999, 0.8857, 0.874], ["O", 0.1544, 0.0773, 0.3976], ["Ta", 0.028, 0.0056, 0.4491], ["O", 0.1136, 0.7237, 0.4885], ["O", 0.6291, 0.8728, 0.5924], ["Ta", 0.0136, 0.5725, 0.3389], ["O", 0.6669, 0.4343, 0.585], ["O", 0.3626, 0.7759, 0.5002], ["O", 0.5104, 0.1945, 0.645], ["Ta", 0.7333, 0.5893, 0.7613], ["Ta", 0.6375, 0.6179, 0.3918], ["O", 0.9584, 0.2138, 0.6568], ["Ta", 0.4612, 0.2716, 0.6968], ["O", 0.1799, 0.8768, 0.586], ["O", 0.8029, 0.3393, 0.7961], ["Ta", 0.4763, 0.8747, 0.553], ["O", 0.9904, 0.5183, 0.8733], ["O", 0.6503, 0.8497, 0.6854], ["O", 0.8876, 0.6634, 0.2269], ["O", 0.4807, 0.0358, 0.5612], ["O", 0.8511, 0.405, 0.3328], ["Ta", 0.2307, 0.6969, 0.4482], ["O", 0.1984, 0.5174, 0.4521], ["O", 0.1224, 0.0296, 0.5087], ["Ta", 0.7144, 0.948, 0.4389], ["Ta", 0.9525, 0.5319, 0.8078], ["O", 0.1271, 0.0763, 0.6314], ["O", 0.9158, 0.671, 0.3358], ["O", 0.8097, 0.3499, 0.6899], ["Ta", 0.3066, 0.4989, 0.3383], ["O", 0.1705, 0.3539, 0.7204], ["O", 0.6351, 0.2564, 0.398], ["O", 0.1981, 0.3149, 0.3561], ["O", 0.9719, 0.8218, 0.4425], ["O", 0.7913, 0.7671, 0.7435], ["O", 0.4495, 0.3857, 0.6494], ["O", 0.3968, 0.7698, 0.6086], ["O", 0.858, 0.954, 0.4867], ["O", 0.6363, 0.4725, 0.3457], ["O", 0.082, 0.7258, 0.8072], ["O", 0.9749, 0.4404, 0.6169], ["O", 0.8714, 0.9879, 0.8044], ["Ta", 0.5639, 0.2338, 0.5775], ["O", 0.4232, 0.6723, 0.8784], ["Ta", 0.9541, 0.5323, 0.6698], ["O", 0.3861, 0.6153, 0.6873], ["Ta", 0.7637, 0.6251, 0.588], ["O", 0.8913, 0.5734, 0.7353], ["Ta", 0.1463, 0.8585, 0.8556], ["Ta", 0.9081, 0.2535, 0.5966], ["O", 0.4818, 0.2088, 0.3124], ["O", 0.6612, 0.6588, 0.6351], ["O", 0.6896, 0.2297, 0.2657], ["O", 0.8875, 0.0799, 0.573], ["Ta", 0.8579, 0.9239, 0.8651], ["O", 0.5958, 0.9701, 0.3978], ["H", 0.7358, 0.1763, 0.2666], ["H", 0.6115, 0.178, 0.2439], ["H", 0.3817, 0.5243, 0.2496], ["H", 0.8168, 0.6732, 0.2119], ["H", 0.4651, 0.6966, 0.9101], ["H", 0.3915, 0.0715, 0.8445], ["H", 0.0572, 0.5879, 0.8945], ["H", 0.8898, 0.1512, 0.9026]]}, "definitions": "The barrier for holes is the channel's valence edge less the insulator's, and that for electrons is the insulator's conduction edge less the channel's. By our own rule, the glass's valence edge passes over one filled level for every 20 anions, which in oxides usually puts it 0.2 to 0.7 eV under the highest, and with nitrogen can put it further. Its conduction edge passes over up to as many empty levels that are spread over fewer than ten atoms.", "run_times": ["r²SCAN and HSE06 on the channel in our DFT code, 2 runs (3 to 12 atoms): 10 to 58 s each on 16 vCPUs (AMD EPYC).", "melt, quench and vibrations of the glass with PET-MAD, 6 runs (98 atoms): 900 to 1,981 s each on 4 vCPUs (AMD EPYC, Intel Xeon).", "r²SCAN relaxation of the glass in our DFT code, 6 runs (98 atoms): 135 to 507 s each on 16 vCPUs (AMD EPYC, Intel Xeon).", "levels of the glass in our DFT code, once with HSE06 and twice with dielectric-dependent PBE0, 6 runs (98 atoms): 205 to 414 s each on 16 vCPUs (AMD EPYC).", "melt and quench of the film with PET-MAD, 16 runs (131 atoms): 1,099 to 2,170 s each on 4 vCPUs (AMD EPYC, Intel Xeon).", "relaxation of the sheet on the film with PET-MAD and D3, 16 runs (167 atoms): 329 to 909 s each on 4 vCPUs (AMD EPYC, Intel Xeon).", "r²SCAN+rVV10 relaxation of the stack in our DFT code, 16 runs (167 atoms): 90 to 178 s each on 16 vCPUs (AMD EPYC)."]}